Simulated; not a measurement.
{"formula": "C5H4Br13Cu5N", "space_group": "P-1", "property": "magnetic ground state among collinear orders", "method": {"name": "r²SCAN+rVV10", "program": "dft", "known_error": "On insulators without a U in our tests, it told rightly whether a magnet has a net moment or is an antiferromagnet in 124 of 135, missed measured ordered moments by 0.4 μB on average, and gave an order to 9 of 22 that really have none. Its competing phases and elements may have used any of our builds. Put on one zero, their energies agreed within 0.13 meV per atom in nine of ten, but about one magnetic run in fifty ended in another state."}, "notes": ["The moments are spins alone, and a site's is that within a sphere whose radius is about 0.4 of its atom's shortest bond.", "A label such as Cu1 counts that element's sites, in the structure's order.", "r²SCAN binds monovalent Cu in halides too weakly against divalent Cu and the metal, by 0.3 to 0.5 eV for each Cu atom in our tests against measurement. So it makes the real CuCl, CuBr and CuI unstable, and halides with less Cu too stable.", "Without a U, the gap in r²SCAN+rVV10 of a compound with moments on an open d shell can be several times too narrow."], "caution": "Some of these results are doubtful; see the notes after them.", "structure": {"cell": {"a": 9.689, "b": 9.861, "c": 12.816, "alpha": 102.86, "beta": 96.84, "gamma": 98.96}, "sites": [["N", "2i", 0.1992, 0.4, 0.1398], ["H", "2i", 0.0604, 0.3603, 0.2455], ["H", "2i", 0.1187, 0.3708, 0.0742], ["H", "2i", 0.3389, 0.4409, 0.0361], ["H", "2i", 0.5037, 0.5108, 0.376], ["Cu", "2i", 0.0375, 0.8382, 0.2555], ["Cu", "2i", 0.1404, 0.88, 0.536], ["Cu", "2i", 0.2278, 0.9252, 0.8164], ["Cu", "2i", 0.3106, 0.9597, 0.0905], ["Cu", "2i", 0.4498, 0.9833, 0.3626], ["C", "2i", 0.1695, 0.396, 0.2386], ["C", "2i", 0.2797, 0.4362, 0.325], ["C", "2i", 0.3294, 0.4416, 0.1194], ["C", "2i", 0.4169, 0.4801, 0.3088], ["C", "2i", 0.441, 0.4826, 0.2045], ["Br", "2i", 0.025, 0.6904, 0.3846], ["Br", "2i", 0.046, 0.0049, 0.1448], ["Br", "2i", 0.0595, 0.3686, 0.8872], ["Br", "2i", 0.1473, 0.0341, 0.4141], ["Br", "2i", 0.1496, 0.7278, 0.659], ["Br", "2i", 0.2125, 0.7671, 0.9351], ["Br", "2i", 0.2421, 0.4277, 0.4634], ["Br", "2i", 0.256, 0.0751, 0.689], ["Br", "2i", 0.3303, 0.7962, 0.2084], ["Br", "2i", 0.3526, 0.1123, 0.9687], ["Br", "2i", 0.3754, 0.4594, 0.8214], ["Br", "2i", 0.443, 0.8246, 0.4821], ["Br", "2i", 0.4546, 0.1387, 0.2416]], "relaxed_in": "r²SCAN+rVV10", "starting_structure": "a measured one from the Crystallography Open Database"}, "values": {"magnetic_order": "ferrimagnetic", "kind_of_order_is_decided_in_this_method": false, "net_moment_μB_per_formula_unit": 1.0, "magnetisation_T": 0.02, "site_moments_μB": {"Cu1": 0.48, "Cu2": 0.47, "Cu3": -0.47, "Cu4": -0.48, "Cu5": 0.48, "Br1": 0.16, "Br2": 0.1, "Br3": 0.09, "Br4": 0.16, "Br6": -0.16, "Br10": -0.15, "Br12": 0.15}, "list_of_orders": [{"order": "spins opposed in all of the Cu2–Cu3 pairs at 3.50 Å, none of the Cu5–Cu5 pairs at 3.51 Å, none of the Cu1–Cu4 pairs at 3.78 Å, all of the Cu3–Cu4 pairs at 5.67 Å, all of the Cu2–Cu5 pairs at 6.24 Å and none of the Cu2–Cu2 pairs at 7.40 Å", "energy_meV_per_magnetic_atom": -21}, {"order": "the ground state's order (spins opposed in all of the Cu2–Cu3 pairs at 3.50 Å, none of the Cu5–Cu5 pairs at 3.51 Å, all of the Cu1–Cu4 pairs at 3.78 Å, none of the Cu3–Cu4 pairs at 5.67 Å, none of the Cu2–Cu5 pairs at 6.24 Å and none of the Cu2–Cu2 pairs at 7.40 Å)", "energy_meV_per_magnetic_atom": -20}, {"order": "spins opposed in all of the Cu2–Cu3 pairs at 3.50 Å, none of the Cu5–Cu5 pairs at 3.51 Å, all of the Cu1–Cu4 pairs at 3.78 Å, none of the Cu3–Cu4 pairs at 5.67 Å, none of the Cu2–Cu5 pairs at 6.24 Å and all of the Cu2–Cu2 pairs at 7.40 Å", "energy_meV_per_magnetic_atom": -19.1}, {"order": "parallel spins", "energy_meV_per_magnetic_atom": 0}]}, "ground_state": {"method": "r²SCAN+rVV10", "program": "dft", "energy_above_hull_meV_per_atom": 113}, "notes_on_the_results": {"notes": ["By their coarse meshes of k-points, the list's energies can be several meV off.", "The magnetic order is undecided, since the lowest states are too close to rank with confidence. One of them has opposed spins and no net moment, and the values are for another. Spins are parallel out to 3.47 Å, and opposed in all of the Cu2–Cu3 pairs at 3.50 Å and in none of the Cu1–Cu2 pairs at 3.53 Å. The pairs that Br bridges at over 140° are Cu–Br–Cu at 5.71 Å (173°) and 6.29 Å (173°), all parallel.", "No state is clearly lower than this one, of those found from 53 collinear starts. The list's distances and energies, per Cu, are from rougher runs with fewer k-points, on the structure relaxed from parallel spins. With the two compared states relaxed and with the full k-points, this state lies 22 meV per Cu below parallel spins. The gap depends on the order: in r²SCAN+rVV10 and on the same k-points, another state, with opposed spins and no net moment, has a gap that is 0.10 eV wider. The list leaves out further states, from −16.5 up."]}}